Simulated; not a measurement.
{"formula": "La3In2Ga", "space_group": "P-3m1", "property": "relaxed structure and formation energy", "method": {"name": "r²SCAN", "program": "dft", "known_error": "On alloys and other crystals with few anions or none in our tests, it missed measured formation enthalpies by 0.05 eV per atom and volumes by 1.5% on average. Its competing phases and elements may have used any of our builds. Put on one zero, their energies agreed within 0.13 meV per atom in nine of ten, but about one magnetic run in fifty ended in another state."}, "notes": ["A learned potential took the relaxation's first steps, and DFT finished it. No distortion of lower symmetry was looked for, except any that an order of spins or orbitals brings, so the crystal may be unstable against one.", "The hull is built from a list of measured and predicted phases of these elements, in the same method. Most of those were relaxed by a learned potential and then loosely by DFT, which in a few left the potential's cell as it was.", "The states at the Fermi level are averaged over about 0.1 eV.", "A label such as La1 counts that element's sites, in the structure's order.", "The formation energy is relative to double hcp La, tetragonal In and α-Ga.", "Our list of phases has no other structure of this formula, so none was compared."], "structure": {"cell": {"a": 5.505, "c": 6.77}, "sites": [["La", "1a", 0, 0, 0], ["La", "2d", "1/3", "2/3", 0.3498], ["In", "2d", "1/3", "2/3", 0.8454], ["Ga", "1b", 0, 0, 0.5]], "relaxed_in": "r²SCAN", "before_relaxation": {"source": "a calculated one from the Alexandria database", "space_group": "P-3m1", "cell": {"a": 5.508, "c": 6.774}, "sites": [["La", "1a", 0, 0, 0], ["La", "2d", "1/3", "2/3", 0.3483], ["In", "2d", "1/3", "2/3", 0.8442], ["Ga", "1b", 0, 0, 0.5]]}}, "values": {"formation_energy_eV_per_atom": -0.618, "energy_above_hull_meV_per_atom": 52, "cohesive_energy_eV_per_atom": 3.86, "band_gap_eV": 0.0, "states_at_fermi_level_per_eV_per_atom": 0.44, "unenhanced_sommerfeld_coefficient_mJ_per_K2_per_mol_of_atoms": 1.05, "density_g_per_cm3": 6.69, "volume_Å3_per_atom": 29.61, "magnetic_order": "none", "dimensions_of_bonding": 3, "is_polar": false, "nearest_neighbours_Å": {"La–Ga": 3.34, "La–In": 3.35}, "neighbours": {"La1": "6 In at 3.35 Å, 2 Ga at 3.38 Å and 6 La at 3.96 Å", "La2": "3 Ga at 3.34 Å, 5 In (1 at 3.35, 1 at 3.42 and 3 at 3.44 Å) and 6 La (3 at 3.77 and 3 at 3.96 Å)", "In": "8 La (4 at 3.35, 1 at 3.42 and 3 at 3.44 Å)", "Ga": "8 La (6 at 3.34 and 2 at 3.38 Å) [cube]"}, "shortest_distances_of_other_pairs_Å": {"In–In": 3.81, "In–Ga": 3.95}, "lowest_mixture_of_other_formulas": [{"formula": "LaIn", "space_group": "I4/mmm", "share_of_atoms": 0.667, "formation_energy_eV_per_atom": -0.66, "structure_is_from": "our own calculations"}, {"formula": "LaGa", "space_group": "Cmcm", "share_of_atoms": 0.333, "formation_energy_eV_per_atom": -0.69, "structure_is_from": "the Materials Project"}], "energy_above_that_mixture_meV_per_atom": 52}, "notes_on_the_results": {"notes": ["No lower state came from starting with parallel spins."]}, "run_times": {"relaxation_and_ground_state": ["The learned potential PET-MAD, first guess at the structure, which DFT may not use (6 atoms): 11 s on 4 vCPUs (AMD EPYC).", "r²SCAN single point, 5 runs (6 atoms): from 8 s (243 k-points, light settings) to 12 s (243 k-points, spin-polarised, light settings) on 4 vCPUs (AMD EPYC), summing to 53 s.", "r²SCAN relaxation (6 atoms, 288 k-points, 5 steps): 21 s on 4 vCPUs (AMD EPYC).", "r²SCAN single point with band energies (6 atoms, 288 k-points, bands at 131 k-points): 25 s on 4 vCPUs (AMD EPYC).", "Together these used 7.3 vCPU-minutes."]}}